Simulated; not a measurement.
{"formula": "Ag3CuS2", "space_group": "I4_1/amd", "property": "infrared spectrum", "method": {"name": "r²SCAN, from the harmonic vibrations at Γ and the Born charges", "program": "dft", "known_error": "In our tests of r²SCAN on 200 measured infrared and Raman lines of 41 crystals, half of the frequencies were within 1.6% and nine in ten within 7%, soft ones worst, but no intensity was compared with a measurement."}, "notes": ["By symmetry, the optical modes are 4A1g + 5B1g + 2B2g + 8Eg, seen in Raman spectra alone; 6A2u + 10Eu, seen in infrared spectra alone; and 3A1u + 3A2g + 4B1u + 6B2u, seen in neither.", "Only a few kinds of bond are examined in naming a mode's motion, so it may also stretch others.", "The lines are at their harmonic, transverse frequencies, and a negative one is imaginary. Stability away from Γ wasn't calculated. Intensities are areas, averaged over directions and for a mole of the formula as it's written. A relative one has the largest as 100, and is null where symmetry forbids the line. Brackets give the direction of the field that is absorbed. Only the main shares of the kinetic energy are given.", "The remaining notes are on the crystal's structure and ground state.", "A real form can lie above another if it is made at high pressure or temperature. DFT can also misrank two forms, as r²SCAN puts rutile above anatase, and hcp Co above bcc.", "r²SCAN puts Cu's and Ag's filled d levels too high, so such a compound's gap is typically 0.6 to 1.1 eV too narrow, and can close."], "caution": "The crystal's structure or ground state is in some doubt; see the notes after the results.", "structure": {"origin_choice": 2, "cell": {"a": 8.537, "c": 12.064}, "sites": [["Ag", "8c", 0, 0, 0], ["Ag", "16g", 0.3153, 0.5653, 0.875], ["Cu", "8e", 0, 0.25, 0.2245], ["S", "16h", 0, -0.0023, 0.2131]], "relaxed_in": "r²SCAN", "starting_structure": "a measured one from the Crystallography Open Database"}, "values": {"infrared_active_lines": 16, "strongest_line_cm-1": null, "as_calculated_for_the_unstable_structure": {"strongest_line_cm-1": 166, "its_intensity_km_per_mol": 364, "total_intensity_km_per_mol": 994, "highest_polar_longitudinal_frequency_cm-1": 380, "lines": [{"frequency_cm-1": -25, "symmetry": "A2g", "relative_intensity": null, "raman_active": false, "kinetic_energy": "Ag 98%"}, {"frequency_cm-1": -20, "symmetry": "Eu (⊥ c)", "relative_intensity": 10, "raman_active": false, "kinetic_energy": "Ag 71%, Cu 16%"}, {"frequency_cm-1": -17, "symmetry": "A2u (∥ c)", "relative_intensity": 1, "raman_active": false, "kinetic_energy": "Ag 97%"}, {"frequency_cm-1": 9, "symmetry": "Eg", "relative_intensity": null, "raman_active": true, "kinetic_energy": "Ag 81%"}, {"frequency_cm-1": 12, "symmetry": "B1u", "relative_intensity": null, "raman_active": false, "kinetic_energy": "Ag 94%"}, {"frequency_cm-1": 13, "symmetry": "Eu (⊥ c)", "relative_intensity": 2, "raman_active": false, "kinetic_energy": "Ag 95%"}, {"frequency_cm-1": 28, "symmetry": "B2u", "relative_intensity": null, "raman_active": false, "kinetic_energy": "Ag 98%"}, {"frequency_cm-1": 29, "symmetry": "A1u", "relative_intensity": null, "raman_active": false, "kinetic_energy": "Ag 100%"}, {"frequency_cm-1": 32, "symmetry": "B1u", "relative_intensity": null, "raman_active": false, "kinetic_energy": "Ag 86%"}, {"frequency_cm-1": 33, "symmetry": "Eu (⊥ c)", "relative_intensity": 0, "raman_active": false, "kinetic_energy": "Ag 58%, Cu 27%, S 15%"}, {"frequency_cm-1": 36, "symmetry": "A2u (∥ c)", "relative_intensity": 2, "raman_active": false, "kinetic_energy": "Ag 96%"}, {"frequency_cm-1": 37, "symmetry": "A2g", "relative_intensity": null, "raman_active": false, "kinetic_energy": "Ag 67%, S 33%"}, {"frequency_cm-1": 38, "symmetry": "Eg", "relative_intensity": null, "raman_active": true, "kinetic_energy": "Cu 45%, S 27%, Ag 27%", "motion": "shifts CuS₂ groups"}, {"frequency_cm-1": 45, "symmetry": "B1u", "relative_intensity": null, "raman_active": false, "kinetic_energy": "Ag 90%"}, {"frequency_cm-1": 45, "symmetry": "Eg", "relative_intensity": null, "raman_active": true, "kinetic_energy": "Ag 48%, Cu 30%, S 22%"}, {"frequency_cm-1": 45, "symmetry": "B1g", "relative_intensity": null, "raman_active": true, "kinetic_energy": "Ag 97%"}, {"frequency_cm-1": 47, "symmetry": "B2g", "relative_intensity": null, "raman_active": true, "kinetic_energy": "Ag 98%"}, {"frequency_cm-1": 50, "symmetry": "B2u", "relative_intensity": null, "raman_active": false, "kinetic_energy": "Ag 66%, Cu 32%"}, {"frequency_cm-1": 50, "symmetry": "A1g", "relative_intensity": null, "raman_active": true, "kinetic_energy": "Ag 57%, Cu 43%"}, {"frequency_cm-1": 50, "symmetry": "Eu (⊥ c)", "relative_intensity": 38, "raman_active": false, "kinetic_energy": "Ag 58%, S 23%, Cu 19%"}, {"frequency_cm-1": 62, "symmetry": "Eu (⊥ c)", "relative_intensity": 1, "raman_active": false, "kinetic_energy": "Ag 85%"}, {"frequency_cm-1": 64, "symmetry": "A1u", "relative_intensity": null, "raman_active": false, "kinetic_energy": "Ag 98%"}, {"frequency_cm-1": 66, "symmetry": "B1g", "relative_intensity": null, "raman_active": true, "kinetic_energy": "Cu 58%, Ag 37%"}, {"frequency_cm-1": 69, "symmetry": "Eg", "relative_intensity": null, "raman_active": true, "kinetic_energy": "Ag 86%"}, {"frequency_cm-1": 79, "symmetry": "Eu (⊥ c)", "relative_intensity": 0, "raman_active": false, "kinetic_energy": "Cu 53%, Ag 44%"}, {"frequency_cm-1": 84, "symmetry": "Eg", "relative_intensity": null, "raman_active": true, "kinetic_energy": "Cu 62%, Ag 32%"}, {"frequency_cm-1": 84, "symmetry": "A2u (∥ c)", "relative_intensity": 0, "raman_active": false, "kinetic_energy": "Cu 81%, Ag 17%"}, {"frequency_cm-1": 85, "symmetry": "B2u", "relative_intensity": null, "raman_active": false, "kinetic_energy": "Cu 55%, Ag 41%"}, {"frequency_cm-1": 92, "symmetry": "A1g", "relative_intensity": null, "raman_active": true, "kinetic_energy": "Cu 57%, Ag 42%"}, {"frequency_cm-1": 97, "symmetry": "B1g", "relative_intensity": null, "raman_active": true, "kinetic_energy": "Ag 53%, Cu 39%"}, {"frequency_cm-1": 103, "symmetry": "Eu (⊥ c)", "relative_intensity": 7, "raman_active": false, "kinetic_energy": "Ag 75%, S 17%"}, {"frequency_cm-1": 106, "symmetry": "B2u", "relative_intensity": null, "raman_active": false, "kinetic_energy": "Ag 85%"}, {"frequency_cm-1": 122, "symmetry": "A2u (∥ c)", "relative_intensity": 0, "raman_active": false, "kinetic_energy": "Ag 97%"}, {"frequency_cm-1": 133, "symmetry": "B2g", "relative_intensity": null, "raman_active": true, "kinetic_energy": "S 98%", "motion": "turns CuS₂ groups"}, {"frequency_cm-1": 166, "symmetry": "Eu (⊥ c)", "relative_intensity": 100, "raman_active": false, "kinetic_energy": "S 74%, Ag 24%", "motion": "stretches Ag–S"}, {"frequency_cm-1": 175, "symmetry": "A2g", "relative_intensity": null, "raman_active": false, "kinetic_energy": "S 65%, Ag 35%", "motion": "turns CuS₂ groups"}, {"frequency_cm-1": 182, "symmetry": "A1g", "relative_intensity": null, "raman_active": true, "kinetic_energy": "S 99%", "motion": "stretches Ag–S"}, {"frequency_cm-1": 197, "symmetry": "B1u", "relative_intensity": null, "raman_active": false, "kinetic_energy": "S 69%, Ag 31%", "motion": "turns CuS₂ groups"}, {"frequency_cm-1": 199, "symmetry": "Eg", "relative_intensity": null, "raman_active": true, "kinetic_energy": "S 73%, Ag 25%", "motion": "stretches Ag–S"}, {"frequency_cm-1": 222, "symmetry": "A1u", "relative_intensity": null, "raman_active": false, "kinetic_energy": "S 98%", "motion": "turns CuS₂ groups"}, {"frequency_cm-1": 225, "symmetry": "A2u (∥ c)", "relative_intensity": 66, "raman_active": false, "kinetic_energy": "S 81%, Ag 19%", "motion": "stretches Ag–S"}, {"frequency_cm-1": 241, "symmetry": "Eg", "relative_intensity": null, "raman_active": true, "kinetic_energy": "S 98%", "motion": "turns CuS₂ groups"}, {"frequency_cm-1": 243, "symmetry": "Eu (⊥ c)", "relative_intensity": 1, "raman_active": false, "kinetic_energy": "S 79%, Ag 18%", "motion": "turns CuS₂ groups"}, {"frequency_cm-1": 248, "symmetry": "B1g", "relative_intensity": null, "raman_active": true, "kinetic_energy": "S 87%", "motion": "stretches Ag–S"}, {"frequency_cm-1": 259, "symmetry": "B2u", "relative_intensity": null, "raman_active": false, "kinetic_energy": "S 91%", "motion": "stretches Ag–S"}, {"frequency_cm-1": 294, "symmetry": "A2u (∥ c)", "relative_intensity": 11, "raman_active": false, "kinetic_energy": "S 97%", "motion": "stretches Cu–S symmetrically"}, {"frequency_cm-1": 295, "symmetry": "B1g", "relative_intensity": null, "raman_active": true, "kinetic_energy": "S 99%", "motion": "stretches Cu–S symmetrically"}, {"frequency_cm-1": 321, "symmetry": "B2u", "relative_intensity": null, "raman_active": false, "kinetic_energy": "S 99%", "motion": "stretches Cu–S symmetrically"}, {"frequency_cm-1": 322, "symmetry": "A1g", "relative_intensity": null, "raman_active": true, "kinetic_energy": "S 100%", "motion": "stretches Cu–S symmetrically"}, {"frequency_cm-1": 372, "symmetry": "Eg", "relative_intensity": null, "raman_active": true, "kinetic_energy": "S 53%, Cu 46%", "motion": "stretches Cu–S antisymmetrically"}, {"frequency_cm-1": 376, "symmetry": "Eu (⊥ c)", "relative_intensity": 33, "raman_active": false, "kinetic_energy": "S 55%, Cu 45%", "motion": "stretches Cu–S antisymmetrically"}]}}, "ground_state": {"method": "r²SCAN", "program": "dft", "energy_above_hull_meV_per_atom": 31, "magnetic_order": "none"}, "notes_on_the_results": {"notes": ["No line or strength counts as a value, since the structure is unstable.", "The Born charges, as means over directions and each element's atoms, are 1.29 for Ag, 0.36 for Cu and −2.11 for S. A line's dipole needn't follow from the mean Born charges, since their principal values run from −0.18 to 0.99 for Cu and from −2.62 to −1.71 for S.", "An imaginary frequency means that in r²SCAN the crystal would distort along that vibration. Moving the atoms along the vibration at 25i cm⁻¹ would lower the space group to I4_1/a.", "The remaining notes are on the crystal's structure and ground state.", "Another structure of this formula, one from the Materials Project in space group I4_1/a, lies 19 meV per atom below the crystal."]}, "run_times": {"this_property": ["r²SCAN DFPT Γ-point phonons, permittivity and Born charges with their ground state (24 atoms, 5×5×5 k-mesh, further k-points of its own for the field's response): 2.8 min on 16 vCPUs (AMD EPYC).", "r²SCAN DFPT Γ-point phonons with their ground state (24 atoms, 7×7×7 k-mesh): 8.3 min on 16 vCPUs (Intel Xeon).", "Together these used 3.0 vCPU-hours."]}}